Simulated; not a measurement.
{"formula": "C6H15N3O9", "space_group": "P2_1", "property": "effective masses", "method": {"name": "r²SCAN+rVV10 without spin–orbit coupling or phonons, as the bare bands' conductivity masses, averaged over each edge's carriers at 300 K", "program": "The DFT code and BoltzTraP2 26.3.1"}, "notes": ["A carrier's mass is the harmonic mean over directions.", "The distance to the next band is the least at one k-point, among the states within 0.1 eV of the edge.", "A density-of-states mass gives the effective density of states at 300 K, and can lie under the conductivity mass where a band isn't parabolic.", "Values are capped at 50 mₑ. A heavier mass is only rough, and the interpolation's noise can make it far too light.", "Coordinates of k are in the reciprocal axes of the conventional cell.", "The remaining notes are on the crystal's structure and ground state.", "In a crystal of molecules, the gap in r²SCAN+rVV10 was typically 35 to 45% narrower than by G₀W₀ in our tests."], "values": {"electron_mass_mₑ": 22, "electron_masses_by_direction_mₑ": {"at 2° from a": 9.1, "at 2° from the normal to the ab plane": "over 50", "along b": "over 50"}, "electron_density_of_states_mass_mₑ": 15, "effective_density_of_conduction_states_at_300_K_per_cm3": 1.5e+21, "conduction_bottom_at": "zone-boundary point k = (0.5, 0, −0.5)", "distance_to_the_next_conduction_band_eV": 0.0, "hole_mass_mₑ": 3.1, "hole_masses_by_direction_mₑ": {"along a": 1.1, "along b": 20, "normal to the ab plane": "over 50"}, "hole_density_of_states_mass_mₑ": 6.0, "effective_density_of_valence_states_at_300_K_per_cm3": 3.7e+20, "valence_top_at": "zone-boundary point k = (0.5, 0, 0)", "distance_to_the_next_valence_band_eV": 0.0}, "structure": {"cell": {"a": 5.847, "b": 8.011, "c": 11.343, "beta": 99.74}, "sites": [["C", "2a", 0.0478, 0, 0.3626], ["C", "2a", 0.2329, 0.8892, 0.4337], ["C", "2a", 0.3001, 0.15, 0.8502], ["C", "2a", 0.3552, 0.1822, 0.9837], ["C", "2a", 0.3897, 0.6492, 0.966], ["C", "2a", 0.4601, 0.8988, 0.3846], ["H", "2a", 0.0332, 0.1184, 0.0251], ["H", "2a", 0.139, 0.5163, 0.8013], ["H", "2a", 0.1145, 0.9357, 0.5943], ["H", "2a", 0.1151, 0.17, 0.8179], ["H", "2a", 0.1696, 0.7605, 0.4275], ["H", "2a", 0.222, 0.9524, 0.0324], ["H", "2a", 0.2564, 0.0981, 0.1382], ["H", "2a", 0.2304, 0.9173, 0.8195], ["H", "2a", 0.3303, 0.0605, 0.5721], ["H", "2a", 0.2918, 0.328, 0.4884], ["H", "2a", 0.3186, 0.3125, 0.002], ["H", "2a", 0.3844, 0.8605, 0.6136], ["H", "2a", 0.3977, 0.2397, 0.8066], ["H", "2a", 0.4206, 0.8743, 0.2888], ["H", "2a", 0.4655, 0.5238, 0.6025], ["O", "2a", 0.0079, 0.958, 0.25], ["O", "2a", 0.0474, 0.6126, 0.5915], ["O", "2a", 0.0683, 0.3628, 0.177], ["O", "2a", 0.1793, 0.449, 0.3599], ["O", "2a", 0.2407, 0.716, 0.0179], ["O", "2a", 0.3518, 0.5554, 0.8752], ["O", "2a", 0.3678, 0.9867, 0.8216], ["O", "2a", 0.3653, 0.2497, 0.2869], ["O", "2a", 0.3759, 0.2788, 0.5623], ["N", "2a", 0.204, 0.3539, 0.2734], ["N", "2a", 0.2055, 0.0787, 0.0483], ["N", "2a", 0.2686, 0.9389, 0.5615]], "relaxed_in": "r²SCAN+rVV10", "starting_structure": "a measured one from the Crystallography Open Database"}, "ground_state": {"method": "r²SCAN+rVV10", "program": "dft", "energy_above_hull_meV_per_atom": 260, "magnetic_order": "none"}, "notes_on_the_results": {"notes": ["Electrons, whose edge lies at the zone-boundary point k = (0.5, 0, −0.5): 9.06 mₑ at 2° from a, 71 at 2° from the normal to the ab plane and 99 along b, with a harmonic mean of 22.3. Their density-of-states mass, with all bands and valleys, is 15.1 mₑ. At the edge's own wavevector, the next band lies 0.05 eV higher. Among the states within 0.1 eV of the edge, that vertical distance falls to zero.", "The valence band comes within 0.02 eV of its top at the zone-boundary point k = (0.5, 0, −0.5) too.", "Holes, whose edge lies at the zone-boundary point k = (0.5, 0, 0): 1.08 mₑ along a, 20.2 along b and 220 normal to the ab plane, with a harmonic mean of 3.06. Their band comes within 0.02 eV of that edge at the zone-boundary point k = (0.5, 0, −0.5), where the gap counts as direct. Their density-of-states mass, with all bands and valleys, is 6.00 mₑ. At the edge's own wavevector, the next band lies 0.09 eV lower. Among the states within 0.1 eV of the edge, that vertical distance falls to zero."], "on_the_method": {"known_error": "We have no test on crystals of molecules or on bands as narrow as its electrons' and holes', whose masses depend strongly on the functional, and whose real carriers often hop as small polarons."}}, "run_times": {"this_property": ["r²SCAN+rVV10 single point with band energies, 5 runs (66 atoms, 24 k-points): from 54 s (bands at 38 k-points) to 2.3 min (bands at 320 k-points) on 16 vCPUs (Intel Xeon), summing to 9.3 min.", "BoltzTraP2, band interpolation and Boltzmann transport (66 atoms, 9 bands, 443 irreducible k-points): 4 s on 4 vCPUs (AMD EPYC).", "Together these used 2.5 vCPU-hours."]}}